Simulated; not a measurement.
{"material": "amorphous Ti₀.₆Ta₀.₄O₂.₂ on Si", "family": "amorphous insulators on silicon, germanium and other cubic channels", "design": {"channel": "Si", "host": "Ti", "guest": "Ta", "share": 0.4, "nitrogen": 0}, "what": "one cell of amorphous Ti₀.₆Ta₀.₄O₂.₂", "formula": "Ta12Ti18O66", "method": "Quenched from the melt with the learned potential PET-MAD, which also gave the vibrations, and relaxed with its cell in r²SCAN (our DFT code). The gap with vibrations is from one snapshot, so its difference from the gap at rest is noisy. A gap is at Γ. It passes over one filled level for every 20 anions, and up to as many empty ones that are spread over fewer than ten atoms. The optical permittivity is from r²SCAN in VASP.", "check_against_measurements": {"summary": "This method failed its check, against internal photoemission from one group on 12 channels and photoemission from seven groups on silicon. Between channels, a change in the insulator's conduction edge over the channel's valence edge was 0.68 eV off (root mean square), where 0.5 was allowed and predicting no change gives 0.70. A change of insulator was 0.69 eV off for electrons, against 0.64, and 0.87 for holes, against 0.92. Without silica, both were about twice as far off as predicting no change. Against internal photoemission, the conduction edges of insulators other than silica lay 0.5 eV too low on silicon, on average, and 0.5 eV too high on germanium. Barriers for holes were 0.7 eV too high on average, and Al₂O₃'s and HfO₂'s on silicon 0.9 to 2.3 eV too high. Nine of the alloy channels weren't compared, SiGe among them. The channel's gap, which the barrier for electrons subtracts, is unchecked, as are the density, the permittivity and the bonds.", "properties": {}}, "caveats": ["By our own rule, a cell is partly crystallised if its cations' strongest Bragg peak is over half a perfect crystal's. Glassy ones have 0.15 to 0.4 of it, and some lie between.", "The hybrid's gaps of these glasses can miss those of real films by about 2 eV either way. Silica's is 9.9 eV against a measured 8.9 (Afanas'ev and Stesmans, 2000)."], "quench_ps": 14.7, "partly_crystallised": false, "density_g_cm3": 4.961, "optical_permittivity_zz": 4.373, "gap_ev": {"r2scan": 3.663, "hse06": 4.825, "dielectric_dependent_pbe0": 5.387, "dielectric_dependent_pbe0_with_vibrations": 5.219}, "cations": {"Ta": {"anions_around": 5.583, "median_bond_angstrom": 1.952}, "Ti": {"anions_around": 5.167, "median_bond_angstrom": 1.886}}, "largest_force_left_ev_angstrom": 0.049, "structure_from_learned_potential": {"lattice_angstrom": [[11.098, 0.0, 0.0], [0.0, 11.098, 0.0], [0.0, 0.0, 11.098]], "sites_fractional": [["Ti", 0.5787, 0.8045, 0.1114], ["Ta", 0.2939, 0.9836, 0.0871], ["O", 0.8784, 0.1574, 0.4724], ["Ta", 0.2145, 0.1477, 0.3617], ["O", 0.7574, 0.336, 0.0175], ["O", 0.3572, 0.6201, 0.9682], ["O", 0.8469, 0.6726, 0.3988], ["Ti", 0.6637, 0.3537, 0.1521], ["O", 0.2431, 0.309, 0.3613], ["O", 0.39, 0.5139, 0.3766], ["O", 0.3498, 0.0857, 0.9635], ["O", 0.2694, 0.8685, 0.92], ["Ta", 0.3822, 0.4605, 0.013], ["O", 0.5466, 0.6814, 0.2205], ["O", 0.987, 0.8544, 0.2675], ["O", 0.18, 0.8545, 0.1375], ["O", 0.9548, 0.4517, 0.1158], ["O", 0.3725, 0.109, 0.4589], ["O", 0.061, 0.7821, 0.4746], ["O", 0.9297, 0.8507, 0.045], ["Ta", 0.688, 0.956, 0.4701], ["O", 0.2351, 0.9371, 0.3756], ["Ti", 0.0225, 0.4524, 0.5132], ["O", 0.7359, 0.5011, 0.2384], ["Ti", 0.9237, 0.7343, 0.5315], ["O", 0.4415, 0.1515, 0.7373], ["Ti", 0.5924, 0.0364, 0.7598], ["O", 0.8554, 0.069, 0.1517], ["O", 0.1726, 0.1429, 0.8011], ["O", 0.744, 0.7692, 0.189], ["Ta", 0.5074, 0.4457, 0.4739], ["Ti", 0.5284, 0.1726, 0.4744], ["Ti", 0.1335, 0.8121, 0.3176], ["Ti", 0.4342, 0.3421, 0.7214], ["O", 0.2832, 0.4639, 0.1591], ["O", 0.6263, 0.1295, 0.8881], ["O", 0.5365, 0.3074, 0.3712], ["Ti", 0.8896, 0.4322, 0.2834], ["O", 0.279, 0.3239, 0.7021], ["O", 0.4003, 0.6968, 0.7338], ["O", 0.6284, 0.5566, 0.4547], ["Ti", 0.8899, 0.1347, 0.3061], ["Ti", 0.2869, 0.6251, 0.6073], ["Ti", 0.0796, 0.8461, 0.9901], ["O", 0.8243, 0.2836, 0.255], ["O", 0.9171, 0.7543, 0.7184], ["O", 0.9423, 0.0798, 0.7116], ["Ta", 0.0216, 0.6184, 0.7851], ["O", 0.9672, 0.5791, 0.6039], ["O", 0.7248, 0.9329, 0.7843], ["O", 0.0159, 0.9238, 0.8433], ["O", 0.4166, 0.4923, 0.6175], ["O", 0.0304, 0.3228, 0.614], ["Ti", 0.9967, 0.1659, 0.5803], ["Ti", 0.1689, 0.3263, 0.826], ["O", 0.5579, 0.7485, 0.9619], ["O", 0.5429, 0.3094, 0.5911], ["O", 0.4707, 0.9315, 0.8117], ["O", 0.2618, 0.3507, 0.9549], ["O", 0.6451, 0.0825, 0.6005], ["O", 0.0517, 0.1448, 0.2938], ["Ta", 0.4055, 0.7681, 0.8783], ["O", 0.1153, 0.4753, 0.7961], ["Ti", 0.3291, 0.0528, 0.8017], ["Ti", 0.8544, 0.8962, 0.1837], ["O", 0.8317, 0.893, 0.5653], ["O", 0.2794, 0.9584, 0.6644], ["O", 0.0143, 0.28, 0.9065], ["O", 0.5081, 0.9234, 0.5341], ["O", 0.4678, 0.4092, 0.8644], ["O", 0.2856, 0.0983, 0.209], ["O", 0.8604, 0.1065, 0.9337], ["O", 0.807, 0.976, 0.3435], ["O", 0.6752, 0.9482, 0.0713], ["O", 0.6243, 0.1949, 0.1445], ["Ti", 0.8739, 0.9166, 0.7314], ["Ta", 0.6867, 0.6594, 0.3216], ["Ta", 0.0232, 0.0956, 0.8872], ["O", 0.0756, 0.6967, 0.9249], ["O", 0.3232, 0.7502, 0.5074], ["O", 0.1876, 0.6585, 0.2909], ["O", 0.1669, 0.6765, 0.6976], ["O", 0.6482, 0.8027, 0.4128], ["O", 0.1332, 0.113, 0.513], ["O", 0.8975, 0.5247, 0.8687], ["Ta", 0.3441, 0.92, 0.5177], ["Ta", 0.7165, 0.1045, 0.032], ["O", 0.6105, 0.0786, 0.3737], ["Ta", 0.2276, 0.4951, 0.3163], ["O", 0.4363, 0.8952, 0.1205], ["Ti", 0.908, 0.4012, 0.9752], ["O", 0.5255, 0.4255, 0.1028], ["O", 0.8733, 0.4254, 0.4453], ["O", 0.1144, 0.0349, 0.0164], ["O", 0.19, 0.521, 0.5053], ["O", 0.0571, 0.4501, 0.3343]]}, "structure_after_r2scan": {"lattice_angstrom": [[11.097, 0.168, -0.226], [0.168, 11.087, 0.012], [-0.226, 0.012, 11.131]], "sites_fractional": [["Ti", 0.5786, 0.8029, 0.1179], ["Ta", 0.2924, 0.9843, 0.0907], ["O", 0.8812, 0.1657, 0.4613], ["Ta", 0.2126, 0.1467, 0.3626], ["O", 0.7525, 0.3756, 0.996], ["O", 0.3493, 0.6156, 0.966], ["O", 0.8488, 0.6775, 0.4027], ["Ti", 0.6757, 0.367, 0.1326], ["O", 0.2403, 0.3077, 0.3624], ["O", 0.394, 0.5071, 0.3821], ["O", 0.3482, 0.0842, 0.9679], ["O", 0.2687, 0.87, 0.9247], ["Ta", 0.3782, 0.4573, 0.0158], ["O", 0.5442, 0.6835, 0.2288], ["O", 0.9878, 0.8677, 0.275], ["O", 0.1798, 0.8583, 0.1413], ["O", 0.9572, 0.4588, 0.1095], ["O", 0.3651, 0.1047, 0.4713], ["O", 0.072, 0.7789, 0.4752], ["O", 0.9292, 0.8392, 0.0514], ["Ta", 0.6888, 0.9561, 0.4616], ["O", 0.2369, 0.9378, 0.3807], ["Ti", 0.0304, 0.4553, 0.5105], ["O", 0.74, 0.5089, 0.234], ["Ti", 0.9341, 0.7384, 0.5297], ["O", 0.4317, 0.1399, 0.7346], ["Ti", 0.5802, 0.0164, 0.7409], ["O", 0.8548, 0.0627, 0.1461], ["O", 0.1679, 0.1418, 0.8021], ["O", 0.7409, 0.7689, 0.201], ["Ta", 0.5144, 0.4389, 0.4818], ["Ti", 0.5223, 0.1649, 0.4766], ["Ti", 0.1378, 0.8158, 0.3218], ["Ti", 0.4321, 0.3369, 0.7255], ["O", 0.283, 0.465, 0.1609], ["O", 0.6212, 0.1112, 0.8714], ["O", 0.5354, 0.2995, 0.38], ["Ti", 0.8954, 0.4365, 0.2762], ["O", 0.2763, 0.3253, 0.7062], ["O", 0.4063, 0.6923, 0.7385], ["O", 0.6356, 0.5464, 0.4568], ["Ti", 0.8896, 0.1383, 0.2959], ["Ti", 0.2941, 0.6239, 0.6089], ["Ti", 0.0766, 0.8485, 0.9948], ["O", 0.8281, 0.289, 0.2386], ["O", 0.9289, 0.761, 0.7117], ["O", 0.9411, 0.0843, 0.7078], ["Ta", 0.0297, 0.6234, 0.7852], ["O", 0.9744, 0.5797, 0.6027], ["O", 0.723, 0.9235, 0.7678], ["O", 0.0045, 0.9275, 0.85], ["O", 0.4222, 0.488, 0.6217], ["O", 0.035, 0.325, 0.6115], ["Ti", 0.9967, 0.1697, 0.5766], ["Ti", 0.1694, 0.3231, 0.83], ["O", 0.5533, 0.7391, 0.9721], ["O", 0.5397, 0.2993, 0.5988], ["O", 0.4672, 0.9236, 0.819], ["O", 0.2614, 0.3405, 0.9628], ["O", 0.6504, 0.0835, 0.5858], ["O", 0.0505, 0.1471, 0.2876], ["Ta", 0.4024, 0.7631, 0.8828], ["O", 0.1162, 0.4748, 0.8063], ["Ti", 0.3254, 0.0466, 0.8081], ["Ti", 0.852, 0.893, 0.1829], ["O", 0.8432, 0.8983, 0.5563], ["O", 0.2677, 0.9499, 0.6714], ["O", 0.0104, 0.284, 0.9027], ["O", 0.5062, 0.9253, 0.5788], ["O", 0.4636, 0.4015, 0.8703], ["O", 0.2851, 0.0981, 0.2134], ["O", 0.8549, 0.116, 0.9302], ["O", 0.7957, 0.9858, 0.3382], ["O", 0.6758, 0.9401, 0.0678], ["O", 0.6378, 0.2061, 0.1169], ["Ti", 0.8745, 0.9211, 0.7235], ["Ta", 0.685, 0.6567, 0.3307], ["Ta", 0.018, 0.102, 0.8842], ["O", 0.0846, 0.7009, 0.9255], ["O", 0.3288, 0.7509, 0.512], ["O", 0.1919, 0.6606, 0.2928], ["O", 0.175, 0.6709, 0.7001], ["O", 0.6407, 0.8008, 0.4244], ["O", 0.1301, 0.1125, 0.511], ["O", 0.8997, 0.5426, 0.862], ["Ta", 0.3436, 0.9205, 0.5329], ["Ta", 0.7123, 0.0937, 0.0171], ["O", 0.576, 0.0552, 0.3692], ["Ta", 0.2305, 0.4957, 0.3165], ["O", 0.4378, 0.8973, 0.1289], ["Ti", 0.9097, 0.4163, 0.9655], ["O", 0.525, 0.4335, 0.107], ["O", 0.8804, 0.4266, 0.4362], ["O", 0.1121, 0.0378, 0.0154], ["O", 0.195, 0.5215, 0.5051], ["O", 0.0599, 0.4584, 0.3308]]}, "run_times": ["r²SCAN and HSE06 on the channel's crystal in our DFT code (8 atoms): 26 s on 16 vCPUs (Intel Xeon).", "melt, quench and vibrations of the glass with PET-MAD, 6 runs (96 atoms): 2,387 to 5,076 s each on 4 vCPUs (AMD EPYC).", "r²SCAN relaxation of the glass in our DFT code, 6 runs (96 atoms): 138 to 1,057 s each on 16 vCPUs (AMD EPYC, Intel Xeon).", "levels of the glass in our DFT code, once with HSE06 and twice with dielectric-dependent PBE0, 6 runs (96 atoms): 223 to 655 s each on 16 vCPUs (AMD EPYC, Intel Xeon).", "melt and quench of the insulator on the channel with PET-MAD, 10 runs (216 atoms): 521 to 1,185 s each on 16 vCPUs (AMD EPYC, Intel Xeon).", "r²SCAN relaxation of the stack in our DFT code, 10 runs (216 atoms): 152 to 399 s each on 16 vCPUs (AMD EPYC, Intel Xeon)."]}